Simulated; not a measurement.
{"formula": "La2Pd3Cu", "space_group": "Pmm2", "property": "optical response and colour of a metal", "method": {"name": "r²SCAN", "program": "dft", "known_error": "In our tests on 21 metals, its reflectance near 633 nm missed the measured one by 4 percentage points in the median, but by 19 to 28 in copper, TiN and AuAl₂, and in an earlier test by 38 in VN."}, "notes": ["The spectrum is that of independent particles, without local fields or spin–orbit coupling. The free electrons' damping isn't calculated, but taken as 0.1 eV. The transitions between bands are smeared by 0.1 eV, and their lifetimes, which would smooth peaks and dips, are left out.", "A reflectance is a flat surface's at normal incidence, and the colour is that of its mirror reflection in daylight. They and ε are means over polarisations. The film is free-standing and has that mean ε, and the sunlight is AM1.5G. The sphere is far smaller than the wavelength, and a value for a range is a mean over photon energy. The dip is the lowest clear local minimum from 390 to 750 nm, and its place is only rough.", "r²SCAN misplaces the f levels of La, so the transitions from or to them are unreliable.", "The lowest plasmon is taken as the first energy at which ε₁ rises through zero with an ε₂ under 2, or under 5 if that zero is sharp. The strongest peak of energy loss can lie far higher. Over 8 eV ε₁ often grazes zero, so the plasmon can be many eV wide, and another zero could have counted. Its energy hasn't been tested against measurement."], "structure": {"cell": {"a": 3.844, "b": 4.409, "c": 7.819}, "sites": [["La", "1a", 0, 0, 0], ["La", "1b", 0, 0.5, 0.4861], ["Pd", "1c", 0.5, 0, 0.3361], ["Pd", "1c", 0.5, 0, 0.6777], ["Pd", "1d", 0.5, 0.5, 0.1389], ["Cu", "1d", 0.5, 0.5, 0.821]], "relaxed_in": "r²SCAN", "starting_structure": "a calculated one from the Alexandria database"}, "values": {"unscreened_plasma_energy_of_free_electrons_eV": 3.51, "least_unscreened_plasma_energy_over_polarisations_eV": 3.18, "polarisation_of_plasmon_and_onset": "along b", "lowest_plasmon_eV": 9.61, "interband_onset_eV": null, "reflectance_percent": {"450 nm": 50, "550 nm": 49, "633 nm": 45, "650 nm": 45}, "permittivity_at_633_nm": {"ε1": 6.9, "ε2": 16}, "dip_in_reflectance": {"wavelength_nm": 710, "reflectance_percent": 43}, "interband_ε2": {"0.5 eV": 39, "0.75 eV": 32, "1 eV": 28, "1.25 eV": 18, "1.5 eV": 14, "2 eV": 17, "3 eV": 14, "5 eV": 6.9}, "colour_CIELAB": {"L*": 75, "a*": -3, "b*": -2, "C*": 3}, "sunlight_absorbed_by_an_opaque_piece_percent": 47, "daylight_through_a_10_nm_film_percent": 25, "width_of_hyperbolic_range_eV": 0.0, "absorption_of_a_small_sphere_in_water_um2_per_um3": {"400 to 700 nm": 14, "700 to 1350 nm": 7.2}, "mean_interband_ε2_from_800_to_2500_nm": 25}, "ground_state": {"method": "r²SCAN", "program": "dft", "energy_above_hull_meV_per_atom": 50, "magnetic_order": "none"}, "notes_on_the_results": {"notes": ["The free electrons' plasma energy is 3.51 eV (3.2 along a, 3.8 along b and 3.6 along c). The plasmon is given for light polarised along b, where the crystal conducts best. That polarisation's ε₁ first rises through zero at 1.58 eV, but with an ε₂ of 14 that is too damped to count as a plasmon. The lowest zero that is sharp, or has little loss, is the plasmon at 9.61 eV.", "Up to 8 eV, the mean ε₂ of the transitions between bands has a local peak of 19 at 2.3 eV. For light polarised along b, the ε₂ of the transitions between bands is already over 1 at 0.3 eV, the lowest energy that is looked at, so no onset is given. A clear window, in which it stays under 1 just above the plasmon, is looked for only where the plasmon lies under 5 eV.", "At 633 nm, depending on the polarisation, it reflects 43% along a, 47% along b and 46% along c, a contrast of 4 points.", "The absorption of a small sphere of it in water has no strong, clear peak between 0.5 and 5 eV, but rises to 77 μm² per μm³ by 5 eV. The sphere's plasmon needs ε₁ near −3.5 and a small ε₂.", "From 2.37 eV to 3.24 eV, ε₁ is negative for one polarisation and positive for another, and that is the widest of several such stretches. But to count as hyperbolic it has to be larger in size than ε₂ in both, and no such range is 0.05 eV wide. Within that stretch it comes nearest at 2.64 eV, where ε is 6.6 + 17i along a, −2.4 + 16i along b and −2.8 + 15i along c."]}, "run_times": {"this_property": ["r²SCAN single point with independent-particle optics (6 atoms, 448 k-points, 224-point k-mesh for the optics, 125 bands, k·p interpolation between the k-points): 89 s on 4 vCPUs (AMD EPYC)."]}}